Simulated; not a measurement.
{"material": "amorphous Zr₀.₇Ti₀.₃O₁.₄₅N₀.₃₆ on 4H-SiC", "family": "amorphous insulators on GaN and silicon carbide", "design": {"channel": "4H-SiC", "host": "Zr", "guest": "Ti", "share": 0.3, "nitrogen": 0.2}, "what": "one periodic stack of amorphous Zr₀.₇Ti₀.₃O₁.₄₅N₀.₃₆ and 4H-SiC(0001), with two interfaces", "formula": "Ti10Zr23C120H24N14O57Si120", "method": "Quenched from the melt with the learned potential PET-MAD, and partly relaxed in r²SCAN with the channel's inner planes held. The barriers use this stack's line-up, HSE06 edges for the channel, and dielectric-dependent PBE0 edges for the vibrating glass. The channel is two mirrored halves, whose backs are capped with hydrogen and face each other across a gap.", "check_against_measurements": {"summary": "Barriers for holes were compared with 18 photoemission values from three groups, mostly of simple oxides on GaN. A change of insulator within one group's values was 0.63 eV off, against 1.03 eV for predicting no change, but among the metal oxides alone it was hardly better than predicting no change. Barriers for electrons failed the same check (1.6 eV off, no better than no change), and oxynitrides, the interface's own dipole and the other properties are unchecked.", "properties": {"barrier for holes": {"bar": "missed, with an error in a change of 0.63 eV, where 0.5 was allowed and predicting no change gives 1.03", "least_change_taken_as_resolved": "0.65 eV"}}, "failed": {"barrier for electrons": "an error in a change of 1.63 eV, against a bar of 0.50 and 1.60 for predicting no change"}}, "known_limit": "Against 12 measured cases on GaN and SiC, ten of this method's conduction edges were within about 0.8 eV, as often high as low. MgO's was about 3 eV too low, and that of an oxide of Al and Ti 1.5 eV too high. So a change in the barrier for electrons between insulators was no better than predicting none.", "caveats": ["By our own rule, a cell is partly crystallised if its cations' strongest Bragg peak is over half a perfect crystal's. Glassy ones have 0.15 to 0.4 of it, and some lie between.", "The hybrid's gaps of these glasses can miss those of real films by about 2 eV either way. Silica's is 9.9 eV against a measured 8.9 (Afanas'ev and Stesmans, 2000), and MgO's barriers on GaN are 2.3 eV for holes and 0.1 for electrons, against a measured 1.2 and 2.8 (Supardan and colleagues, 2019)."], "quench_ps": 13.8, "partly_crystallised": false, "strongest_bragg_peak_of_the_cations": 0.265, "barriers_ev": {"electrons": -0.386, "holes": 1.157}, "r2scan_gap_at_one_k_point_ev": 2.126, "largest_force_left_ev_angstrom": 0.086, "structure_from_learned_potential": {"lattice_angstrom": [[9.228, 5.328, 0.0], [-9.228, 5.328, 0.0], [0.0, 0.0, 43.513]], "sites_fractional": [["Si", 0.0037, 0.5057, 0.6306], ["Si", 0.1675, 0.8377, 0.6296], ["Si", 0.0021, 0.0062, 0.6296], ["Si", 0.1691, 0.3383, 0.6309], ["Si", 0.3388, 0.6742, 0.6318], ["Si", 0.3325, 0.1705, 0.6299], ["Si", 0.5021, 0.5041, 0.63], ["Si", 0.6705, 0.8375, 0.6294], ["Si", 0.5015, 0.0046, 0.6293], ["Si", 0.6669, 0.3355, 0.6311], ["Si", 0.8332, 0.6685, 0.6291], ["Si", 0.8342, 0.1694, 0.6298], ["C", 0.1699, 0.6717, 0.6163], ["C", 0.333, 0.0036, 0.6156], ["C", 0.1678, 0.1715, 0.6151], ["C", 0.335, 0.5053, 0.6161], ["C", 0.5028, 0.8378, 0.6155], ["C", 0.5012, 0.3356, 0.6161], ["C", 0.6682, 0.6692, 0.6151], ["C", 0.8357, 0.0039, 0.6152], ["C", 0.6683, 0.1709, 0.6159], ["C", 0.8347, 0.5012, 0.6162], ["C", 0.001, 0.8371, 0.6158], ["C", 0.0019, 0.3381, 0.6163], ["Si", 0.1675, 0.6674, 0.5724], ["Si", 0.3329, 0.0005, 0.572], ["Si", 0.1669, 0.1678, 0.572], ["Si", 0.3335, 0.5011, 0.5725], ["Si", 0.5002, 0.8336, 0.5722], ["Si", 0.5001, 0.3336, 0.5723], ["Si", 0.6666, 0.6669, 0.5719], ["Si", 0.8338, 0.0007, 0.5719], ["Si", 0.667, 0.1676, 0.5722], ["Si", 0.8333, 0.4996, 0.5723], ["Si", 0.0002, 0.8341, 0.572], ["Si", 0.0006, 0.3344, 0.5724], ["C", 0.1667, 0.5, 0.5576], ["C", 0.3333, 0.8333, 0.5576], ["C", 0.1667, 1.0, 0.5576], ["C", 0.3333, 0.3333, 0.5576], ["C", 0.5, 0.6667, 0.5576], ["C", 0.5, 0.1667, 0.5576], ["C", 0.6667, 0.5, 0.5576], ["C", 0.8333, 0.8333, 0.5576], ["C", 0.6667, 1.0, 0.5576], ["C", 0.8333, 0.3333, 0.5576], ["C", 0.0, 0.6667, 0.5576], ["C", 0.0, 0.1667, 0.5576], ["Si", 0.1667, 0.5, 0.5141], ["Si", 0.3333, 0.8333, 0.5141], ["Si", 0.1667, 1.0, 0.5141], ["Si", 0.3333, 0.3333, 0.5141], ["Si", 0.5, 0.6667, 0.5141], ["Si", 0.5, 0.1667, 0.5141], ["Si", 0.6667, 0.5, 0.5141], ["Si", 0.8333, 0.8333, 0.5141], ["Si", 0.6667, 1.0, 0.5141], ["Si", 0.8333, 0.3333, 0.5141], ["Si", 0.0, 0.6667, 0.5141], ["Si", 0.0, 0.1667, 0.5141], ["C", 0.1667, 0.6667, 0.4996], ["C", 0.3333, 0.0, 0.4996], ["C", 0.1667, 0.1667, 0.4996], ["C", 0.3333, 0.5, 0.4996], ["C", 0.5, 0.8333, 0.4996], ["C", 0.5, 0.3333, 0.4996], ["C", 0.6667, 0.6667, 0.4996], ["C", 0.8333, 0.0, 0.4996], ["C", 0.6667, 0.1667, 0.4996], ["C", 0.8333, 0.5, 0.4996], ["C", 0.0, 0.8333, 0.4996], ["C", 0.0, 0.3333, 0.4996], ["Si", 0.1667, 0.6667, 0.4562], ["Si", 0.3333, 0.0, 0.4562], ["Si", 0.1667, 0.1667, 0.4562], ["Si", 0.3333, 0.5, 0.4562], ["Si", 0.5, 0.8333, 0.4562], ["Si", 0.5, 0.3333, 0.4562], ["Si", 0.6667, 0.6667, 0.4562], ["Si", 0.8333, 0.0, 0.4562], ["Si", 0.6667, 0.1667, 0.4562], ["Si", 0.8333, 0.5, 0.4562], ["Si", 0.0, 0.8333, 0.4562], ["Si", 0.0, 0.3333, 0.4562], ["C", 1.0, 0.5, 0.4419], ["C", 0.1667, 0.8333, 0.4419], ["C", 0.0, 0.0, 0.4419], ["C", 0.1667, 0.3333, 0.4419], ["C", 0.3333, 0.6667, 0.4419], ["C", 0.3333, 0.1667, 0.4419], ["C", 0.5, 0.5, 0.4419], ["C", 0.6667, 0.8333, 0.4419], ["C", 0.5, 1.0, 0.4419], ["C", 0.6667, 0.3333, 0.4419], ["C", 0.8333, 0.6667, 0.4419], ["C", 0.8333, 0.1667, 0.4419], ["Si", 1.0, 0.5, 0.3983], ["Si", 0.1667, 0.8333, 0.3983], ["Si", 0.0, 0.0, 0.3983], ["Si", 0.1667, 0.3333, 0.3983], ["Si", 0.3333, 0.6667, 0.3983], ["Si", 0.3333, 0.1667, 0.3983], ["Si", 0.5, 0.5, 0.3983], ["Si", 0.6667, 0.8333, 0.3983], ["Si", 0.5, 1.0, 0.3983], ["Si", 0.6667, 0.3333, 0.3983], ["Si", 0.8333, 0.6667, 0.3983], ["Si", 0.8333, 0.1667, 0.3983], ["C", 0.1667, 0.6667, 0.3838], ["C", 0.3333, 0.0, 0.3838], ["C", 0.1667, 0.1667, 0.3838], ["C", 0.3333, 0.5, 0.3838], ["C", 0.5, 0.8333, 0.3838], ["C", 0.5, 0.3333, 0.3838], ["C", 0.6667, 0.6667, 0.3838], ["C", 0.8333, 0.0, 0.3838], ["C", 0.6667, 0.1667, 0.3838], ["C", 0.8333, 0.5, 0.3838], ["C", 0.0, 0.8333, 0.3838], ["C", 0.0, 0.3333, 0.3838], ["H", 0.1667, 0.6667, 0.3593], ["H", 0.3333, 0.0, 0.3593], ["H", 0.1667, 0.1667, 0.3593], ["H", 0.3333, 0.5, 0.3593], ["H", 0.5, 0.8333, 0.3593], ["H", 0.5, 0.3333, 0.3593], ["H", 0.6667, 0.6667, 0.3593], ["H", 0.8333, 0.0, 0.3593], ["H", 0.6667, 0.1667, 0.3593], ["H", 0.8333, 0.5, 0.3593], ["H", 0.0, 0.8333, 0.3593], ["H", 0.0, 0.3333, 0.3593], ["Si", 0.9988, 0.5033, 0.9991], ["Si", 0.1658, 0.8413, 0.0007], ["Si", 0.9956, 0.0026, 0.0002], ["Si", 0.1655, 0.3347, 0.9997], ["Si", 0.3311, 0.6693, 0.0003], ["Si", 0.3369, 0.1689, 0.0], ["Si", 0.4989, 0.4999, 0.998], ["Si", 0.6633, 0.8332, 0.0011], ["Si", 0.4996, 0.0033, 0.0004], ["Si", 0.669, 0.3354, 0.9989], ["Si", 0.8309, 0.6694, 0.0001], ["Si", 0.8324, 0.1684, 0.0009], ["C", 0.165, 0.6698, 0.0138], ["C", 0.3351, 0.0032, 0.0153], ["C", 0.1669, 0.1677, 0.0137], ["C", 0.3328, 0.5022, 0.0137], ["C", 0.4976, 0.8354, 0.0143], ["C", 0.5021, 0.3359, 0.0136], ["C", 0.6634, 0.6667, 0.0146], ["C", 0.8303, 0.0005, 0.0148], ["C", 0.666, 0.1685, 0.0145], ["C", 0.8331, 0.5023, 0.0138], ["C", 0.9968, 0.8366, 0.0147], ["C", 0.9997, 0.3367, 0.0141], ["Si", 0.1661, 0.6668, 0.0576], ["Si", 0.3339, 0.0007, 0.0582], ["Si", 0.1669, 0.1668, 0.0576], ["Si", 0.3335, 0.5004, 0.0574], ["Si", 0.4994, 0.8335, 0.058], ["Si", 0.5007, 0.3341, 0.0574], ["Si", 0.6658, 0.6663, 0.0578], ["Si", 0.8329, 0.9998, 0.0581], ["Si", 0.6663, 0.1671, 0.0579], ["Si", 0.8332, 0.5002, 0.0575], ["Si", 0.9992, 0.834, 0.0579], ["Si", 0.0001, 0.3343, 0.0577], ["C", 0.1667, 0.5, 0.0722], ["C", 0.3333, 0.8333, 0.0722], ["C", 0.1667, 1.0, 0.0722], ["C", 0.3333, 0.3333, 0.0722], ["C", 0.5, 0.6667, 0.0722], ["C", 0.5, 0.1667, 0.0722], ["C", 0.6667, 0.5, 0.0722], ["C", 0.8333, 0.8333, 0.0722], ["C", 0.6667, 1.0, 0.0722], ["C", 0.8333, 0.3333, 0.0722], ["C", 0.0, 0.6667, 0.0722], ["C", 0.0, 0.1667, 0.0722], ["Si", 0.1667, 0.5, 0.1157], ["Si", 0.3333, 0.8333, 0.1157], ["Si", 0.1667, 1.0, 0.1157], ["Si", 0.3333, 0.3333, 0.1157], ["Si", 0.5, 0.6667, 0.1157], ["Si", 0.5, 0.1667, 0.1157], ["Si", 0.6667, 0.5, 0.1157], ["Si", 0.8333, 0.8333, 0.1157], ["Si", 0.6667, 1.0, 0.1157], ["Si", 0.8333, 0.3333, 0.1157], ["Si", 0.0, 0.6667, 0.1157], ["Si", 0.0, 0.1667, 0.1157], ["C", 0.1667, 0.6667, 0.1302], ["C", 0.3333, 0.0, 0.1302], ["C", 0.1667, 0.1667, 0.1302], ["C", 0.3333, 0.5, 0.1302], ["C", 0.5, 0.8333, 0.1302], ["C", 0.5, 0.3333, 0.1302], ["C", 0.6667, 0.6667, 0.1302], ["C", 0.8333, 0.0, 0.1302], ["C", 0.6667, 0.1667, 0.1302], ["C", 0.8333, 0.5, 0.1302], ["C", 0.0, 0.8333, 0.1302], ["C", 0.0, 0.3333, 0.1302], ["Si", 0.1667, 0.6667, 0.1736], ["Si", 0.3333, 0.0, 0.1736], ["Si", 0.1667, 0.1667, 0.1736], ["Si", 0.3333, 0.5, 0.1736], ["Si", 0.5, 0.8333, 0.1736], ["Si", 0.5, 0.3333, 0.1736], ["Si", 0.6667, 0.6667, 0.1736], ["Si", 0.8333, 0.0, 0.1736], ["Si", 0.6667, 0.1667, 0.1736], ["Si", 0.8333, 0.5, 0.1736], ["Si", 0.0, 0.8333, 0.1736], ["Si", 0.0, 0.3333, 0.1736], ["C", 1.0, 0.5, 0.1879], ["C", 0.1667, 0.8333, 0.1879], ["C", 0.0, 0.0, 0.1879], ["C", 0.1667, 0.3333, 0.1879], ["C", 0.3333, 0.6667, 0.1879], ["C", 0.3333, 0.1667, 0.1879], ["C", 0.5, 0.5, 0.1879], ["C", 0.6667, 0.8333, 0.1879], ["C", 0.5, 1.0, 0.1879], ["C", 0.6667, 0.3333, 0.1879], ["C", 0.8333, 0.6667, 0.1879], ["C", 0.8333, 0.1667, 0.1879], ["Si", 1.0, 0.5, 0.2315], ["Si", 0.1667, 0.8333, 0.2315], ["Si", 0.0, 0.0, 0.2315], ["Si", 0.1667, 0.3333, 0.2315], ["Si", 0.3333, 0.6667, 0.2315], ["Si", 0.3333, 0.1667, 0.2315], ["Si", 0.5, 0.5, 0.2315], ["Si", 0.6667, 0.8333, 0.2315], ["Si", 0.5, 1.0, 0.2315], ["Si", 0.6667, 0.3333, 0.2315], ["Si", 0.8333, 0.6667, 0.2315], ["Si", 0.8333, 0.1667, 0.2315], ["C", 0.1667, 0.6667, 0.246], ["C", 0.3333, 0.0, 0.246], ["C", 0.1667, 0.1667, 0.246], ["C", 0.3333, 0.5, 0.246], ["C", 0.5, 0.8333, 0.246], ["C", 0.5, 0.3333, 0.246], ["C", 0.6667, 0.6667, 0.246], ["C", 0.8333, 0.0, 0.246], ["C", 0.6667, 0.1667, 0.246], ["C", 0.8333, 0.5, 0.246], ["C", 0.0, 0.8333, 0.246], ["C", 0.0, 0.3333, 0.246], ["H", 0.1667, 0.6667, 0.2705], ["H", 0.3333, 0.0, 0.2705], ["H", 0.1667, 0.1667, 0.2705], ["H", 0.3333, 0.5, 0.2705], ["H", 0.5, 0.8333, 0.2705], ["H", 0.5, 0.3333, 0.2705], ["H", 0.6667, 0.6667, 0.2705], ["H", 0.8333, 0.0, 0.2705], ["H", 0.6667, 0.1667, 0.2705], ["H", 0.8333, 0.5, 0.2705], ["H", 0.0, 0.8333, 0.2705], ["H", 0.0, 0.3333, 0.2705], ["N", 0.503, 0.6685, 0.9122], ["Zr", 0.9705, 0.1659, 0.6989], ["O", 0.7111, 0.5761, 0.849], ["O", 0.7382, 0.9869, 0.9124], ["Zr", 0.1754, 0.5056, 0.7002], ["N", 0.9576, 0.5609, 0.9006], ["O", 0.0602, 0.3833, 0.8332], ["O", 0.6639, 0.3352, 0.6695], ["N", 0.3452, 0.6882, 0.6719], ["O", 0.6104, 0.8571, 0.8568], ["N", 0.4986, 0.5046, 0.6696], ["N", 0.0904, 0.0119, 0.78], ["O", 0.301, 0.0096, 0.7214], ["O", 0.419, 0.2046, 0.8397], ["Zr", 0.8414, 0.536, 0.7759], ["O", 0.3438, 0.1477, 0.905], ["O", 0.2353, 0.8657, 0.7931], ["O", 0.9971, 0.5119, 0.9607], ["Zr", 0.2226, 0.0822, 0.8649], ["N", 0.1699, 0.3389, 0.6708], ["N", 0.003, 0.8446, 0.7181], ["Ti", 0.072, 0.267, 0.8771], ["O", 0.6435, 0.1859, 0.7283], ["O", 0.0134, 0.0185, 0.6676], ["Ti", 0.4701, 0.5172, 0.756], ["O", 0.6118, 0.4855, 0.7803], ["O", 0.836, 0.166, 0.9637], ["O", 0.0098, 0.3385, 0.7216], ["O", 0.8054, 0.1567, 0.7847], ["O", 0.8191, 0.6724, 0.9629], ["O", 0.9458, 0.2874, 0.9121], ["Zr", 0.6584, 0.0338, 0.7519], ["O", 0.0267, 0.9209, 0.8455], ["Zr", 0.1226, 0.7069, 0.931], ["Ti", 0.0566, 0.855, 0.8079], ["N", 0.7598, 0.713, 0.9017], ["O", 0.3692, 0.5901, 0.7783], ["Zr", 0.5364, 0.6929, 0.6971], ["O", 0.6526, 0.8264, 0.9628], ["Ti", 0.6756, 0.0334, 0.8723], ["O", 0.0171, 0.5254, 0.6692], ["O", 0.189, 0.2431, 0.8469], ["N", 0.0664, 0.1222, 0.9027], ["Zr", 0.5979, 0.6713, 0.8706], ["Zr", 0.92, 0.7126, 0.876], ["N", 0.8881, 0.7364, 0.7856], ["Zr", 0.9115, 0.8896, 0.7531], ["Zr", 0.5671, 0.405, 0.8231], ["O", 0.283, 0.6529, 0.8248], ["Zr", 0.2837, 0.1501, 0.7591], ["O", 0.6751, 0.8325, 0.6667], ["O", 0.8067, 0.5002, 0.7274], ["N", 0.4976, 0.5023, 0.9582], ["O", 0.8406, 0.6634, 0.6668], ["Zr", 0.5069, 0.8511, 0.9293], ["O", 0.5106, 0.8581, 0.7229], ["O", 0.6762, 0.3262, 0.9611], ["Ti", 0.9122, 0.1105, 0.9308], ["O", 0.5027, 0.0046, 0.9618], ["O", 0.8271, 0.012, 0.7332], ["O", 0.3182, 0.3352, 0.7831], ["O", 0.628, 0.6788, 0.7384], ["Zr", 0.8465, 0.2635, 0.8223], ["O", 0.9897, 0.0166, 0.9618], ["O", 0.3476, 0.1641, 0.9623], ["N", 0.1628, 0.8623, 0.9625], ["O", 0.4911, 0.0069, 0.6665], ["O", 0.4479, 0.5029, 0.8402], ["O", 0.1866, 0.6887, 0.7249], ["Ti", 0.3507, 0.3545, 0.6912], ["O", 0.1688, 0.3392, 0.9622], ["O", 0.2237, 0.4367, 0.8929], ["O", 0.8664, 0.1511, 0.8598], ["O", 0.4701, 0.3301, 0.7256], ["O", 0.0441, 0.561, 0.7783], ["Zr", 0.9663, 0.6574, 0.6981], ["O", 0.5002, 0.9226, 0.7831], ["Zr", 0.5192, 0.1734, 0.9292], ["Zr", 0.361, 0.8713, 0.6978], ["O", 0.034, 0.6851, 0.8386], ["O", 0.3044, 0.933, 0.851], ["O", 0.4555, 0.1669, 0.7814], ["O", 0.7619, 0.395, 0.8125], ["O", 0.1641, 0.8425, 0.6691], ["Zr", 0.3207, 0.4986, 0.9341], ["O", 0.5251, 0.0146, 0.9013], ["O", 0.3199, 0.1704, 0.6681], ["O", 0.8391, 0.1659, 0.6672], ["N", 0.1059, 0.8604, 0.9012], ["Zr", 0.1583, 0.0202, 0.9341], ["O", 0.3289, 0.674, 0.9613], ["N", 0.3509, 0.4978, 0.7201], ["O", 0.6879, 0.302, 0.9036], ["Ti", 0.8608, 0.3968, 0.9244], ["Zr", 0.4416, 0.0329, 0.8137], ["Zr", 0.2529, 0.7021, 0.7752], ["O", 0.1581, 0.1547, 0.7192], ["Ti", 0.6373, 0.3328, 0.7107], ["O", 0.2948, 0.7386, 0.9053], ["Zr", 0.263, 0.4386, 0.8174], ["Ti", 0.6663, 0.6724, 0.9397], ["O", 0.631, 0.1199, 0.8393], ["Zr", 0.2132, 0.7219, 0.8594], ["Ti", 0.1531, 0.002, 0.6959]]}, "structure_after_r2scan": {"lattice_angstrom": [[9.228, 5.328, 0.0], [-9.228, 5.328, 0.0], [0.0, 0.0, 43.513]], "sites_fractional": [["Si", 0.003, 0.5017, 0.6303], ["Si", 0.1669, 0.8336, 0.6294], ["Si", 0.0015, 0.002, 0.6293], ["Si", 0.1685, 0.3337, 0.6306], ["Si", 0.3382, 0.6696, 0.6316], ["Si", 0.3317, 0.166, 0.6296], ["Si", 0.5013, 0.4999, 0.6296], ["Si", 0.6697, 0.8337, 0.6293], ["Si", 0.5009, 0.0005, 0.6293], ["Si", 0.6665, 0.3317, 0.6308], ["Si", 0.833, 0.665, 0.6292], ["Si", 0.8339, 0.1657, 0.6298], ["C", 0.1693, 0.6681, 0.6162], ["C", 0.3328, 1.0, 0.6155], ["C", 0.1673, 0.1676, 0.6149], ["C", 0.3344, 0.5014, 0.6158], ["C", 0.5025, 0.8346, 0.6155], ["C", 0.5008, 0.3319, 0.6159], ["C", 0.6681, 0.6661, 0.6151], ["C", 0.8351, 0.0004, 0.6152], ["C", 0.6678, 0.1673, 0.6159], ["C", 0.8341, 0.4981, 0.6161], ["C", 0.0004, 0.8336, 0.6157], ["C", 0.0013, 0.3346, 0.6162], ["Si", 0.1675, 0.6669, 0.5723], ["Si", 0.3328, 0.9998, 0.572], ["Si", 0.1668, 0.1671, 0.5719], ["Si", 0.3333, 0.5004, 0.5724], ["Si", 0.5001, 0.8331, 0.5722], ["Si", 0.5001, 0.3329, 0.5722], ["Si", 0.6666, 0.6663, 0.5719], ["Si", 0.8336, 0.0, 0.5719], ["Si", 0.6669, 0.1669, 0.5722], ["Si", 0.8332, 0.499, 0.5722], ["Si", 0.0001, 0.8335, 0.572], ["Si", 0.0005, 0.3337, 0.5724], ["C", 0.1667, 0.5, 0.5576], ["C", 0.3333, 0.8333, 0.5576], ["C", 0.1667, 1.0, 0.5576], ["C", 0.3333, 0.3333, 0.5576], ["C", 0.5, 0.6667, 0.5576], ["C", 0.5, 0.1667, 0.5576], ["C", 0.6667, 0.5, 0.5576], ["C", 0.8333, 0.8333, 0.5576], ["C", 0.6667, 1.0, 0.5576], ["C", 0.8333, 0.3333, 0.5576], ["C", 0.0, 0.6667, 0.5576], ["C", 0.0, 0.1667, 0.5576], ["Si", 0.1667, 0.5, 0.5141], ["Si", 0.3333, 0.8333, 0.5141], ["Si", 0.1667, 1.0, 0.5141], ["Si", 0.3333, 0.3333, 0.5141], ["Si", 0.5, 0.6667, 0.5141], ["Si", 0.5, 0.1667, 0.5141], ["Si", 0.6667, 0.5, 0.5141], ["Si", 0.8333, 0.8333, 0.5141], ["Si", 0.6667, 1.0, 0.5141], ["Si", 0.8333, 0.3333, 0.5141], ["Si", 0.0, 0.6667, 0.5141], ["Si", 0.0, 0.1667, 0.5141], ["C", 0.1667, 0.6667, 0.4996], ["C", 0.3333, 0.0, 0.4996], ["C", 0.1667, 0.1667, 0.4996], ["C", 0.3333, 0.5, 0.4996], ["C", 0.5, 0.8333, 0.4996], ["C", 0.5, 0.3333, 0.4996], ["C", 0.6667, 0.6667, 0.4996], ["C", 0.8333, 0.0, 0.4996], ["C", 0.6667, 0.1667, 0.4996], ["C", 0.8333, 0.5, 0.4996], ["C", 0.0, 0.8333, 0.4996], ["C", 0.0, 0.3333, 0.4996], ["Si", 0.1667, 0.6667, 0.4562], ["Si", 0.3333, 0.0, 0.4562], ["Si", 0.1667, 0.1667, 0.4562], ["Si", 0.3333, 0.5, 0.4562], ["Si", 0.5, 0.8333, 0.4562], ["Si", 0.5, 0.3333, 0.4562], ["Si", 0.6667, 0.6667, 0.4562], ["Si", 0.8333, 0.0, 0.4562], ["Si", 0.6667, 0.1667, 0.4562], ["Si", 0.8333, 0.5, 0.4562], ["Si", 0.0, 0.8333, 0.4562], ["Si", 0.0, 0.3333, 0.4562], ["C", 1.0, 0.5, 0.4419], ["C", 0.1667, 0.8333, 0.4419], ["C", 0.0, 0.0, 0.4419], ["C", 0.1667, 0.3333, 0.4419], ["C", 0.3333, 0.6667, 0.4419], ["C", 0.3333, 0.1667, 0.4419], ["C", 0.5, 0.5, 0.4419], ["C", 0.6667, 0.8333, 0.4419], ["C", 0.5, 1.0, 0.4419], ["C", 0.6667, 0.3333, 0.4419], ["C", 0.8333, 0.6667, 0.4419], ["C", 0.8333, 0.1667, 0.4419], ["Si", 1.0, 0.5, 0.3983], ["Si", 0.1667, 0.8333, 0.3983], ["Si", 0.0, 0.0, 0.3983], ["Si", 0.1667, 0.3333, 0.3983], ["Si", 0.3333, 0.6667, 0.3983], ["Si", 0.3333, 0.1667, 0.3983], ["Si", 0.5, 0.5, 0.3983], ["Si", 0.6667, 0.8333, 0.3983], ["Si", 0.5, 1.0, 0.3983], ["Si", 0.6667, 0.3333, 0.3983], ["Si", 0.8333, 0.6667, 0.3983], ["Si", 0.8333, 0.1667, 0.3983], ["C", 0.1667, 0.6667, 0.3838], ["C", 0.3333, 0.0, 0.3838], ["C", 0.1667, 0.1667, 0.3838], ["C", 0.3333, 0.5, 0.3838], ["C", 0.5, 0.8333, 0.3838], ["C", 0.5, 0.3333, 0.3838], ["C", 0.6667, 0.6667, 0.3838], ["C", 0.8333, 0.0, 0.3838], ["C", 0.6667, 0.1667, 0.3838], ["C", 0.8333, 0.5, 0.3838], ["C", 0.0, 0.8333, 0.3838], ["C", 0.0, 0.3333, 0.3838], ["H", 0.1667, 0.6667, 0.3593], ["H", 0.3333, 0.0, 0.3593], ["H", 0.1667, 0.1667, 0.3593], ["H", 0.3333, 0.5, 0.3593], ["H", 0.5, 0.8333, 0.3593], ["H", 0.5, 0.3333, 0.3593], ["H", 0.6667, 0.6667, 0.3593], ["H", 0.8333, 0.0, 0.3593], ["H", 0.6667, 0.1667, 0.3593], ["H", 0.8333, 0.5, 0.3593], ["H", 0.0, 0.8333, 0.3593], ["H", 0.0, 0.3333, 0.3593], ["Si", 0.997, 0.4999, 0.9986], ["Si", 0.1657, 0.8379, 0.0007], ["Si", 0.9959, 0.0002, 0.0005], ["Si", 0.1648, 0.3325, 0.9995], ["Si", 0.3305, 0.6658, 0.0], ["Si", 0.3363, 0.1658, 0.9999], ["Si", 0.4977, 0.4961, 0.9982], ["Si", 0.663, 0.8298, 0.0009], ["Si", 0.4993, 0.0, 0.0004], ["Si", 0.6669, 0.3316, 0.999], ["Si", 0.8307, 0.6671, 0.0002], ["Si", 0.8314, 0.1655, 0.0005], ["C", 0.1642, 0.6664, 0.0135], ["C", 0.3347, 0.0006, 0.0152], ["C", 0.1668, 0.1661, 0.0136], ["C", 0.3321, 0.4995, 0.0137], ["C", 0.4972, 0.8323, 0.0141], ["C", 0.5008, 0.3329, 0.0138], ["C", 0.663, 0.6639, 0.0146], ["C", 0.8299, 0.9982, 0.0146], ["C", 0.6657, 0.1658, 0.0145], ["C", 0.8321, 0.4996, 0.0135], ["C", 0.9969, 0.8342, 0.0147], ["C", 0.9988, 0.334, 0.0137], ["Si", 0.1659, 0.6661, 0.0574], ["Si", 0.3339, 0.0003, 0.0581], ["Si", 0.1669, 0.1665, 0.0575], ["Si", 0.3334, 0.4999, 0.0574], ["Si", 0.4993, 0.833, 0.0579], ["Si", 0.5004, 0.3335, 0.0574], ["Si", 0.6656, 0.6657, 0.0578], ["Si", 0.8326, 0.9993, 0.058], ["Si", 0.6663, 0.1665, 0.0578], ["Si", 0.833, 0.4996, 0.0574], ["Si", 0.9992, 0.8335, 0.0579], ["Si", 0.9999, 0.3339, 0.0574], ["C", 0.1667, 0.5, 0.0722], ["C", 0.3333, 0.8333, 0.0722], ["C", 0.1667, 1.0, 0.0722], ["C", 0.3333, 0.3333, 0.0722], ["C", 0.5, 0.6667, 0.0722], ["C", 0.5, 0.1667, 0.0722], ["C", 0.6667, 0.5, 0.0722], ["C", 0.8333, 0.8333, 0.0722], ["C", 0.6667, 1.0, 0.0722], ["C", 0.8333, 0.3333, 0.0722], ["C", 0.0, 0.6667, 0.0722], ["C", 0.0, 0.1667, 0.0722], ["Si", 0.1667, 0.5, 0.1157], ["Si", 0.3333, 0.8333, 0.1157], ["Si", 0.1667, 1.0, 0.1157], ["Si", 0.3333, 0.3333, 0.1157], ["Si", 0.5, 0.6667, 0.1157], ["Si", 0.5, 0.1667, 0.1157], ["Si", 0.6667, 0.5, 0.1157], ["Si", 0.8333, 0.8333, 0.1157], ["Si", 0.6667, 1.0, 0.1157], ["Si", 0.8333, 0.3333, 0.1157], ["Si", 0.0, 0.6667, 0.1157], ["Si", 0.0, 0.1667, 0.1157], ["C", 0.1667, 0.6667, 0.1302], ["C", 0.3333, 0.0, 0.1302], ["C", 0.1667, 0.1667, 0.1302], ["C", 0.3333, 0.5, 0.1302], ["C", 0.5, 0.8333, 0.1302], ["C", 0.5, 0.3333, 0.1302], ["C", 0.6667, 0.6667, 0.1302], ["C", 0.8333, 0.0, 0.1302], ["C", 0.6667, 0.1667, 0.1302], ["C", 0.8333, 0.5, 0.1302], ["C", 0.0, 0.8333, 0.1302], ["C", 0.0, 0.3333, 0.1302], ["Si", 0.1667, 0.6667, 0.1736], ["Si", 0.3333, 0.0, 0.1736], ["Si", 0.1667, 0.1667, 0.1736], ["Si", 0.3333, 0.5, 0.1736], ["Si", 0.5, 0.8333, 0.1736], ["Si", 0.5, 0.3333, 0.1736], ["Si", 0.6667, 0.6667, 0.1736], ["Si", 0.8333, 0.0, 0.1736], ["Si", 0.6667, 0.1667, 0.1736], ["Si", 0.8333, 0.5, 0.1736], ["Si", 0.0, 0.8333, 0.1736], ["Si", 0.0, 0.3333, 0.1736], ["C", 1.0, 0.5, 0.1879], ["C", 0.1667, 0.8333, 0.1879], ["C", 0.0, 0.0, 0.1879], ["C", 0.1667, 0.3333, 0.1879], ["C", 0.3333, 0.6667, 0.1879], ["C", 0.3333, 0.1667, 0.1879], ["C", 0.5, 0.5, 0.1879], ["C", 0.6667, 0.8333, 0.1879], ["C", 0.5, 1.0, 0.1879], ["C", 0.6667, 0.3333, 0.1879], ["C", 0.8333, 0.6667, 0.1879], ["C", 0.8333, 0.1667, 0.1879], ["Si", 1.0, 0.5, 0.2315], ["Si", 0.1667, 0.8333, 0.2315], ["Si", 0.0, 0.0, 0.2315], ["Si", 0.1667, 0.3333, 0.2315], ["Si", 0.3333, 0.6667, 0.2315], ["Si", 0.3333, 0.1667, 0.2315], ["Si", 0.5, 0.5, 0.2315], ["Si", 0.6667, 0.8333, 0.2315], ["Si", 0.5, 1.0, 0.2315], ["Si", 0.6667, 0.3333, 0.2315], ["Si", 0.8333, 0.6667, 0.2315], ["Si", 0.8333, 0.1667, 0.2315], ["C", 0.1667, 0.6667, 0.246], ["C", 0.3333, 0.0, 0.246], ["C", 0.1667, 0.1667, 0.246], ["C", 0.3333, 0.5, 0.246], ["C", 0.5, 0.8333, 0.246], ["C", 0.5, 0.3333, 0.246], ["C", 0.6667, 0.6667, 0.246], ["C", 0.8333, 0.0, 0.246], ["C", 0.6667, 0.1667, 0.246], ["C", 0.8333, 0.5, 0.246], ["C", 0.0, 0.8333, 0.246], ["C", 0.0, 0.3333, 0.246], ["H", 0.1667, 0.6667, 0.2705], ["H", 0.3333, 0.0, 0.2705], ["H", 0.1667, 0.1667, 0.2705], ["H", 0.3333, 0.5, 0.2705], ["H", 0.5, 0.8333, 0.2705], ["H", 0.5, 0.3333, 0.2705], ["H", 0.6667, 0.6667, 0.2705], ["H", 0.8333, 0.0, 0.2705], ["H", 0.6667, 0.1667, 0.2705], ["H", 0.8333, 0.5, 0.2705], ["H", 0.0, 0.8333, 0.2705], ["H", 0.0, 0.3333, 0.2705], ["N", 0.5054, 0.6631, 0.9118], ["Zr", 0.9672, 0.1541, 0.6988], ["O", 0.7101, 0.5583, 0.8466], ["O", 0.7478, 0.972, 0.9124], ["Zr", 0.1731, 0.4949, 0.6997], ["N", 0.9753, 0.5525, 0.8975], ["O", 0.0584, 0.3606, 0.8316], ["O", 0.6645, 0.3293, 0.6693], ["N", 0.3439, 0.6788, 0.6716], ["O", 0.6263, 0.837, 0.8558], ["N", 0.4958, 0.4962, 0.6691], ["N", 0.0949, 0.9939, 0.7797], ["O", 0.301, 0.0003, 0.7208], ["O", 0.4176, 0.1787, 0.8397], ["Zr", 0.8383, 0.518, 0.7756], ["O", 0.345, 0.1278, 0.9048], ["O", 0.2343, 0.8449, 0.7924], ["O", 0.9952, 0.5069, 0.9599], ["Zr", 0.2229, 0.0582, 0.8652], ["N", 0.1702, 0.331, 0.6707], ["N", 0.0013, 0.8352, 0.7174], ["Ti", 0.0772, 0.2524, 0.8766], ["O", 0.6428, 0.1725, 0.7281], ["O", 0.0116, 0.0106, 0.6674], ["Ti", 0.4678, 0.5021, 0.7554], ["O", 0.6103, 0.4671, 0.7798], ["O", 0.8331, 0.161, 0.9631], ["O", 0.0079, 0.3282, 0.7211], ["O", 0.8055, 0.1322, 0.7842], ["O", 0.8203, 0.6708, 0.9629], ["O", 0.949, 0.2785, 0.9109], ["Zr", 0.6552, 0.017, 0.7518], ["O", 0.0238, 0.9003, 0.8447], ["Zr", 0.1254, 0.7024, 0.9311], ["Ti", 0.0564, 0.834, 0.8076], ["N", 0.7448, 0.6665, 0.9012], ["O", 0.3666, 0.5718, 0.7784], ["Zr", 0.5361, 0.6833, 0.6968], ["O", 0.6506, 0.8181, 0.9628], ["Ti", 0.6826, 0.0109, 0.8721], ["O", 0.0157, 0.5173, 0.6688], ["O", 0.1892, 0.2208, 0.8471], ["N", 0.0687, 0.1125, 0.9034], ["Zr", 0.5891, 0.6432, 0.8699], ["Zr", 0.9175, 0.6986, 0.8749], ["N", 0.888, 0.7211, 0.7845], ["Zr", 0.914, 0.8797, 0.7534], ["Zr", 0.5658, 0.3815, 0.8223], ["O", 0.2789, 0.6294, 0.8255], ["Zr", 0.2887, 0.1357, 0.7588], ["O", 0.6721, 0.8254, 0.6667], ["O", 0.8053, 0.4871, 0.7269], ["N", 0.4945, 0.4951, 0.9582], ["O", 0.8394, 0.657, 0.6668], ["Zr", 0.5095, 0.8428, 0.9297], ["O", 0.5073, 0.845, 0.7225], ["O", 0.6697, 0.3187, 0.9614], ["Ti", 0.915, 0.1047, 0.9313], ["O", 0.5031, 0.999, 0.9618], ["O", 0.8243, 0.9969, 0.732], ["O", 0.3191, 0.3179, 0.7823], ["O", 0.624, 0.6647, 0.7382], ["Zr", 0.8442, 0.2403, 0.8216], ["O", 0.9915, 0.0125, 0.962], ["O", 0.3468, 0.1592, 0.9621], ["N", 0.1647, 0.8566, 0.9623], ["O", 0.4893, 0.9992, 0.6666], ["O", 0.4446, 0.4761, 0.84], ["O", 0.1852, 0.6778, 0.7244], ["Ti", 0.3495, 0.3456, 0.6907], ["O", 0.1677, 0.3374, 0.9618], ["O", 0.2281, 0.4296, 0.891], ["O", 0.8704, 0.1341, 0.8595], ["O", 0.4708, 0.3186, 0.7249], ["O", 0.0412, 0.5428, 0.7774], ["Zr", 0.9635, 0.6469, 0.6979], ["O", 0.4997, 0.9027, 0.783], ["Zr", 0.524, 0.1662, 0.9297], ["Zr", 0.3597, 0.8617, 0.6975], ["O", 0.0273, 0.6632, 0.8373], ["O", 0.2945, 0.9022, 0.8507], ["O", 0.4539, 0.1448, 0.782], ["O", 0.7574, 0.3697, 0.811], ["O", 0.1633, 0.8355, 0.6687], ["Zr", 0.3205, 0.4915, 0.9335], ["O", 0.538, 0.0072, 0.9012], ["O", 0.3189, 0.1646, 0.6677], ["O", 0.8395, 0.1607, 0.6672], ["N", 0.0989, 0.8499, 0.9014], ["Zr", 0.1595, 0.0137, 0.9347], ["O", 0.3284, 0.6675, 0.9609], ["N", 0.3487, 0.4855, 0.7199], ["O", 0.693, 0.2977, 0.9036], ["Ti", 0.8689, 0.3916, 0.9225], ["Zr", 0.4381, 0.0076, 0.8149], ["Zr", 0.2503, 0.6824, 0.7746], ["O", 0.1568, 0.1443, 0.7192], ["Ti", 0.637, 0.3197, 0.7104], ["O", 0.2953, 0.732, 0.9052], ["Zr", 0.2619, 0.4184, 0.817], ["Ti", 0.6633, 0.6587, 0.9397], ["O", 0.6318, 0.0934, 0.8388], ["Zr", 0.1982, 0.6852, 0.8603], ["Ti", 0.1513, 0.9933, 0.6957]]}, "definitions": "The barrier for holes is the channel's valence edge less the insulator's, and that for electrons is the insulator's conduction edge less the channel's. By our own rule, the glass's valence edge passes over one filled level for every 20 anions, which in oxides usually puts it 0.2 to 0.7 eV under the highest, and with nitrogen can put it further. Its conduction edge passes over up to as many empty levels that are spread over fewer than ten atoms.", "run_times": ["r²SCAN and HSE06 on the channel's crystal (8 atoms): 8 s on 16 vCPUs (Intel Xeon).", "melt, quench and vibrations of the glass with PET-MAD, 6 runs (104 atoms): 1,707 to 2,319 s each on 4 vCPUs (AMD EPYC).", "r²SCAN relaxation of the glass in the DFT code, 6 runs (104 atoms): 176 to 435 s each on 16 vCPUs (AMD EPYC, Intel Xeon).", "levels of the glass in the DFT code, once with HSE06 and twice with dielectric-dependent PBE0, 6 runs (104 atoms): 239 to 404 s each on 16 vCPUs (AMD EPYC, Intel Xeon).", "melt and quench of the insulator on the channel with PET-MAD, 10 runs (272 atoms): 849 to 2,613 s each on 16 vCPUs (AMD EPYC, Intel Xeon).", "r²SCAN relaxation of the stack in the DFT code, 10 runs (368 atoms): 229 to 447 s each on 16 vCPUs (Intel Xeon)."]}